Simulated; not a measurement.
{"formula": "Sr6CdSn(BO3)6", "space_group": "R-3", "property": "large polarons", "method": {"name": "r²SCAN, by Fröhlich's model and Feynman's solution of it, from the band masses, the Born charges and the vibrations at Γ", "program": "dft", "known_error": "In our tests on six simple semiconductors and halides, the electrons' coupling lay within 20% of the value that follows from measurements in five (listed by Devreese, arXiv:cond-mat/0004497) and was half of it in CuCl (whose measured phonon we took from memory), and holes, edges of d or f bands and compounds of Pb, Bi or Po weren't tested."}, "notes": ["Spin–orbit coupling is left out. Where an edge is made of the levels of Sn, other than s levels, it can change that carrier's mass severalfold, and the other values change with the mass.", "Masses are in electron masses, at the polar phonons' energy from each band edge, and α is the Fröhlich coupling. The model leaves out short-range forces, which can trap a carrier whatever its α.", "Here k is in the reciprocal vectors of the cell that is given.", "The remaining notes are on the crystal's structure and ground state.", "The gap in r²SCAN is typically 20 to 30% too narrow, by our tests."], "caution": "Some of these results are doubtful; see the notes after them.", "structure": {"cell": {"a": 12.254, "c": 9.199}, "sites": [["Sr", "18f", 0.0324, 0.4661, 0.3078], ["Cd", "3a", 0, 0, 0], ["Sn", "3b", 0, 0, 0.5], ["B", "18f", 0.0573, 0.1916, 0.2392], ["O", "18f", 0.0105, 0.264, 0.1868], ["O", "18f", 0.0285, 0.8677, 0.1591], ["O", "18f", 0.0371, 0.1591, 0.3874]], "relaxed_in": "r²SCAN", "starting_structure": "a calculated one from the Materials Cloud three-dimensional crystals database, as copied in the data set Massive Atomic Diversity"}, "values": {"electron_frohlich_coupling": 3.08, "electron_polaron_binding_meV": 163, "electron_polaron_mass_m_e": 1.1, "hole_frohlich_coupling": 10.7, "hole_polaron_binding_meV": null, "hole_polaron_mass_m_e": null, "mean_longitudinal_polar_phonon_meV": 51}, "ground_state": {"method": "r²SCAN", "program": "dft", "energy_above_hull_meV_per_atom": 0, "magnetic_order": "none"}, "notes_on_the_results": {"notes": ["ε∞ is 3.08 and ε₀ is 10.8, and 1/ε∞ − 1/ε₀, as a mean over directions, is 0.232. The longitudinal polar modes that screen most lie between 24 and 167 meV. One mean stands for them only roughly.", "Electrons, at Γ: the conductivity mass is 0.58, and α uses ⟨√m⟩² = 0.58. Summed over the polar modes, α is 3.08, and with a mean phonon of 51 meV the length √(ħ/2mω) is 11.4 Å. The polaron is bound by 163 meV, and its mass is 1.1.", "Holes, at the zone-boundary point k = (0, 1, 0.5): the conductivity mass is 6.8, and α uses ⟨√m⟩² = 7.0, over 2 bands. Summed over the polar modes, α is 10.66, and with a mean phonon of 51 meV the length √(ħ/2mω) is 3.3 Å. The polaron is bound by 759 meV, and its mass is 1200. The bands' mixing, which is left out, would make the polaron heavier. By direction and band, the masses run from about 3.1 to 15 or more, so one mass stands for them only roughly. The polaron's binding and mass count as no value, since so strongly coupled a carrier may well trap itself and hop, which a large polaron's model doesn't describe."]}, "run_times": {"this_property": ["r²SCAN DFPT Γ-point phonons, permittivity and Born charges with their ground state (32 atoms, 3×3×3 k-mesh, further k-points of its own for the field's response): 30 s on 16 vCPUs (AMD EPYC).", "r²SCAN single point with band energies, 2 runs (32 atoms, 3×3×3 k-mesh, bands at 77 k-points): 30 to 41 s each on 16 vCPUs (Intel Xeon).", "Together these used 27 vCPU-minutes."]}}